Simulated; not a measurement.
{"formula": "SrCa2BN3", "space_group": "P4/mmm", "property": "Seebeck coefficient against doping and temperature", "of": {"carriers": "electrons"}, "method": {"name": "Boltzmann equation at a constant relaxation time, on r²SCAN's bands with spin–orbit coupling", "program": "The DFT code and BoltzTraP2 26.3.1", "known_error": "In our tests on 18 doped crystals with gaps under 1 eV in r²SCAN, it missed 76 measured coefficients by 24 μV/K in the median, and nine in ten by under 100. Our checks add no k-points between the lines that a note describes, so a value can occasionally be off by several times what they show, above all where many bands cross near an edge, as in a supercell."}, "notes": ["The undoped values hang on the gap, and the coefficient above all on the assumption that electrons and holes have the same relaxation time. At 300 K they hold only for a perfect crystal, since a real one's defects can outnumber so few carriers.", "Each mass is that of one parabolic band with as many electrons and the same conductivity or Seebeck coefficient. Those are of the electrons alone, and count the undoped crystal's own among them.", "The values without an axis are for grains of all orientations side by side.", "While one sign of carrier conducts, the coefficient depends on how the relaxation time changes with energy, and not on its length. The second set of values has scattering in proportion to the density of states, which in doped crystals missed measurements by more, nearly always falling short, and sometimes had the wrong sign.", "The highest power factor is sought among the dopings of 10¹⁷ to 10²¹ per cm³ that give the coefficient the carriers' own sign, and leave the Fermi level within 0.5 eV of the gap.", "Doping only moves the Fermi level in the static crystal's bands, which is crude at 10²¹ per cm³. Phonon drag and polarons are left out, and whether the crystal can be so doped or so heated isn't calculated."], "caution": "Some of these results are doubtful; see the notes after them.", "structure": {"cell": {"a": 3.679, "c": 8.175}, "sites": [["Sr", "1a", 0, 0, 0], ["Ca", "2h", 0.5, 0.5, 0.2771], ["B", "1b", 0, 0, 0.5], ["N", "1c", 0.5, 0.5, 0], ["N", "2g", 0, 0, 0.3351]], "relaxed_in": "r²SCAN", "starting_structure": "a calculated one, made by putting other elements into a structure from the Materials Project or the Crystallography Open Database and relaxing it with the learned potential PET-OMat"}, "values": {"net_doping_per_cm3": [1e+18, 1e+19, 1e+20, 1e+21], "seebeck_coefficient_microvolt_per_K": {"300 K": [-375, -188, -57, null], "600 K": [-320, -270, -107, null], "900 K": [-105, -235, -149, null]}, "seebeck_coefficient_with_scattering_by_density_of_states_microvolt_per_K": {"300 K": [-328, -145, -31, null], "600 K": [-376, -221, -64, null], "900 K": [-272, -243, -95, null]}, "seebeck_coefficient_by_axis_microvolt_per_K": {"a": {"300 K": [-375, -188, -58, null], "600 K": [-244, -270, -109, null], "900 K": [10, -188, -150, null]}, "c": {"300 K": [-375, -187, -56, null], "600 K": [-442, -271, -106, null], "900 K": [-370, -308, -146, null]}}, "conductivity_over_relaxation_time_1e18_per_ohm_m_s": {"300 K": [0.069, 0.68, 6.1, null], "600 K": [0.095, 0.64, 5.8, null], "900 K": [0.49, 0.79, 5.5, null]}, "conductivity_over_relaxation_time_by_axis_1e18_per_ohm_m_s": {"a": {"300 K": [0.059, 0.58, 5.2, null], "600 K": [0.088, 0.55, 5.1, null], "900 K": [0.51, 0.72, 4.8, null]}, "c": {"300 K": [0.089, 0.88, 7.8, null], "600 K": [0.11, 0.83, 7.4, null], "900 K": [0.45, 0.93, 7.0, null]}}, "undoped_seebeck_coefficient_microvolt_per_K": {"300 K": -245, "600 K": -119, "900 K": -76}, "undoped_seebeck_coefficient_with_scattering_by_density_of_states_microvolt_per_K": {"300 K": -740, "600 K": -392, "900 K": -272}, "undoped_seebeck_coefficient_by_axis_microvolt_per_K": {"a": {"300 K": 17, "600 K": 38, "900 K": 45}, "c": {"300 K": -884, "600 K": -502, "900 K": -377}}, "undoped_conductivity_over_relaxation_time_1e18_per_ohm_m_s": {"300 K": 0.00027, "600 K": 0.062, "900 K": 0.47}, "undoped_conductivity_over_relaxation_time_by_axis_1e18_per_ohm_m_s": {"a": {"300 K": 0.00028, "600 K": 0.066, "900 K": 0.51}, "c": {"300 K": 0.00023, "600 K": 0.054, "900 K": 0.41}}, "undoped_carriers_of_each_sign_per_cm3": {"300 K": 2600000000000000.0, "600 K": 6.5e+17, "900 K": 5.3e+18}, "fermi_level_above_the_conduction_band_bottom_eV": {"300 K": [-0.05, 0.03, 0.18, null], "600 K": [-0.14, -0.02, 0.17, null], "900 K": [-0.14, -0.08, 0.14, null]}, "conductivity_mass_in_electron_masses": {"300 K": [0.41, 0.41, 0.46, null], "600 K": [0.44, 0.44, 0.48, null], "900 K": [0.47, 0.47, 0.51, null]}, "seebeck_mass_in_electron_masses": {"300 K": [0.4, 0.4, 0.42, null], "600 K": [0.41, 0.41, 0.42, null], "900 K": [0.42, 0.42, 0.44, null]}, "highest_power_factor_over_relaxation_time_1e10_W_per_m_K2_s": {"300 K": 2.6, "600 K": 7.0, "900 K": 12}, "doping_at_that_power_factor_per_cm3": {"300 K": 2e+19, "600 K": 6e+19, "900 K": 1e+20}, "seebeck_coefficient_at_that_power_factor_microvolt_per_K": {"300 K": -132, "600 K": -138, "900 K": -134}, "gap_of_these_bands_eV": 0.46}, "ground_state": {"method": "r²SCAN", "program": "dft", "energy_above_hull_meV_per_atom": 44, "magnetic_order": "none"}, "notes_on_the_results": {"notes": ["The undoped crystal's own electrons and holes change the coefficient by 10 μV/K or more up to 10¹⁸ per cm³ at 600 K and up to 10¹⁹ at 900 K, and the second set's often at heavier doping and lower temperature too. Those values hang on the gap, and on giving electrons and holes the same relaxation time. r²SCAN usually makes a gap too narrow. HSE06 gives these bands a gap of 0.87 eV.", "The bands have a gap of 0.46 eV, against a gap of 0.49 eV without spin–orbit coupling.", "Within 0.3 eV of their bottom, the conduction bands have minima at Γ (one valley).", "The sums count the calculated bands' states within 1.2 eV of the band edges, with BoltzTraP2's limit on the Fermi function's argument (fd._FD_XMAX) set to 60. For the second set, our script finds the mean squared velocity at each energy in bins of 0.005 meV, on up to eight randomly shifted k-meshes.", "BoltzTraP2 interpolated the bands from 263 k-points that symmetry leaves distinct, and misses further points near the edges by about 1 meV. The crystal's lattice planes lie up to 8.2 Å apart, so each k-point near a band edge was put on a line of 12 across the zone, at right angles to those planes. As a check, the sums were repeated with lines of half as many, and with a Fourier series that is smoother from one line to the next, each time with other random shifts. That changes the given tables of Seebeck coefficients and conductivities by 1% or less, with a coefficient's size taken as at least 86 μV/K and at most 500.", "A null Seebeck coefficient at one doping is where the Fermi level would lie over 0.5 eV beyond the gap, which wasn't calculated.", "The remaining notes are on the crystal's structure and ground state.", "In r²SCAN, a gap as narrow as this crystal's is often half the real one, or less."]}, "run_times": {"this_property": ["r²SCAN+SOC single point with band energies, 3 runs (7 atoms, 192 k-points): from 6 s (bands at 50 k-points) to 15 s (bands at 56 k-points) on 16 vCPUs, summing to 31 s.", "r²SCAN+SOC single point with band energies (7 atoms, 192 k-points, bands at 135 k-points): 34 s on 4 vCPUs (Intel Xeon).", "BoltzTraP2, band interpolation and Boltzmann transport, 3 runs (7 atoms, 5 bands): from 7 s to 11 s (both of those: 263 irreducible k-points) on 4 vCPUs (AMD EPYC), summing to 27 s.", "BoltzTraP2, band interpolation and search for valleys (7 atoms, 5 bands, 134 irreducible k-points): 2 s on 4 vCPUs (AMD EPYC).", "Together these used 12 vCPU-minutes."]}}